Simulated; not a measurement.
{"formula": "Rb3AcSb2O6", "space_group": "P-3m1", "property": "Mössbauer parameters", "of": {"nucleus": "121Sb"}, "method": {"name": "r²SCAN", "program": "dft", "known_error": "In our tests its isomer shifts missed 16 measured ones by 0.5 mm/s on average, and its quadrupole couplings missed 83 measured ones of various elements, three of them Sb's, by 10% in the median."}, "notes": ["The parameters are for atoms at rest. Velocities are for the γ ray of 37.13 keV. The coupling is eQVzz, for the ground level's tabulated quadrupole moment Q of −543 mb (Stone, IAEA, INDC(NDS)-0833, 2021).", "The isomer shift is against InSb, from the density at the nucleus by a straight line that is fitted to the measured shifts of 16 sites. In our tests that line put InSb itself at +0.47 mm/s, and not at zero. How well it ranks similar crystals hasn't been tested.", "Spin–orbit coupling is left out, which can move the gradients at and beside Sb. In our tests it moved some heavy elements' by next to nothing, and Bi's in Bi₂Se₃ by over half.", "The remaining notes are on the crystal's structure and ground state.", "The gap in r²SCAN is typically 20 to 30% too narrow, by our tests."], "structure": {"cell": {"a": 6.374, "c": 7.58}, "sites": [["Rb", "1a", 0, 0, 0], ["Rb", "2d", "1/3", "2/3", 0.3486], ["Ac", "1b", 0, 0, 0.5], ["Sb", "2d", "1/3", "2/3", 0.8195], ["O", "6i", 0.18, 0.82, 0.6954]], "relaxed_in": "r²SCAN", "starting_structure": "a calculated one from the Alexandria database"}, "values": {"sites": {"Sb": {"isomer_shift_mm_per_s": 0.58, "quadrupole_coupling_mm_per_s": 13.41, "Vzz_1e21_V_per_m2": -30.6, "asymmetry": 0, "Vzz_axis": "along c"}}}, "ground_state": {"method": "r²SCAN", "program": "dft", "energy_above_hull_meV_per_atom": 0, "magnetic_order": "none"}, "notes_on_the_results": {"notes": ["By Löwdin's projections, Sb's valence shell holds 1.51 s and 2.22 p electrons, of which the p orbital along the axis of Vzz holds 1.02 electrons, and the two across it 0.60 each on average. These counts move charge from anions to cations, so they compare only between sites with like neighbours, and to about 0.03 electron. In our tests such counts followed large changes of a gradient, but not always those of about 10%. In a few test crystals an s electron was worth about −19 mm/s of shift, and a p electron +1."]}, "run_times": {"this_property": ["r²SCAN single point with electric field gradients (12 atoms, 144 k-points): 25 s on 4 vCPUs (Intel Xeon).", "r²SCAN single point (12 atoms, 144 k-points): 32 s on 4 vCPUs (Intel Xeon).", "Together these used 3.8 vCPU-minutes."]}}